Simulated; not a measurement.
{"formula": "TiO2", "space_group": "I4_1/amd", "property": "the optical frequencies, with the atoms that move in each", "method": {"name": "lattice dynamics at Γ, starting from the crystal as relaxed in LAK", "program": "VASP 6.6.1", "run_in": "LAK", "as_run": ["VASP calculated the vibrations at Γ from displacements in LAK, for the relaxed crystal."], "in_general": "The harmonic frequencies at the zone centre of the primitive cell are calculated in the ground state's own method and magnetic order, for a metal or an insulator. They leave out the longitudinal shift, anharmonicity and the rest of the zone, so they can't show that a crystal is stable. Against 15 or more crystals' measurements, r²SCAN's and HSE06's highest frequency was typically 2 or 3% off, more if soft. Our DFT code gives the force constants, or VASP the forces on displaced atoms, from which our own scripts take them. The scripts impose the crystal's symmetry and the acoustic sum rule, and find the modes."}, "notes": ["VASP calculated the vibrations at Γ from displacements in LAK, for the relaxed crystal."], "structure": {"origin_choice": 2, "cell": {"a": 3.793, "c": 9.701}, "sites": [["Ti", "4a", 0, 0.75, 0.125], ["O", "8e", 0, 0.25, 0.0812]], "relaxed_in": "LAK", "starting_structure": "a measured one from the Crystallography Open Database"}, "values": {"lowest_optical_vibration_at_Γ_in_cm⁻¹": 134, "highest_vibration_at_Γ_without_the_longitudinal_shift_in_cm⁻¹": 633}, "notes_on_the_results": {"notes": ["Optical vibrations at Γ in cm⁻¹, each with the element that has the largest share of its kinetic energy: 134 (×2, 100% Ti), 186 (×2, 100% O), 238 (×2, 61% O), 331 (60% O), 382 (97% Ti), 421 (×2, 99% O), 507 (97% O), 519 (100% O), 542 (100% O), 633 (×2, 100% O). In a polar crystal these are the transverse frequencies.", "Each element's frequency in cm⁻¹, if one of its atoms moved in every primitive cell, all in step, with the other atoms held, as a root mean square over sites and directions: Ti 215 and O 425. That leaves out the forces between an atom and its own copies, the nearest 3.8 Å away, so an atom that moved alone could be far faster. The root mean square of all the frequencies at Γ, with the three acoustic ones as zero, is 369 cm⁻¹."]}, "run_times": {"this_calculation": ["VASP, LAK forces in one displaced cell for Γ phonons, 8 runs (6 atoms, 200 k-points): 40 to 65 s each on 16 vCPUs (AMD EPYC), summing to 6.6 min."]}}